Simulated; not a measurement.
{"formula": "C5H6N2OS", "space_group": "P2_1/c", "property": "band gap under pressure", "method": {"name": "r²SCAN+rVV10, from cells of slightly less and more volume with the shape and atoms relaxed, at 0 K", "program": "dft", "known_error": "In our tests of r²SCAN on nine mostly stiff crystals without moments, the gap's dE/d ln V was on average 1.0 eV from the measured one and its dE/dP 7 meV per GPa, though a soft crystal's error per GPa can be many times that."}, "notes": ["Its molecules, chains or layers are only weakly bound to one another, so the modulus, and any slope per GPa, is rough.", "The remaining notes are on the crystal's structure and ground state.", "In a crystal of molecules, the gap in r²SCAN+rVV10 was typically 35 to 45% narrower than by G₀W₀ in our tests."], "caution": "Some of these results are doubtful; see the notes after them.", "structure": {"cell": {"a": 4.134, "b": 14.319, "c": 10.026, "beta": 89.93}, "sites": [["C", "4e", 0.0672, 0.2013, 0.1503], ["C", "4e", 0.1191, 0.1329, 0.6294], ["C", "4e", 0.1358, 0.6934, 0.4554], ["C", "4e", 0.2275, 0.7217, 0.0223], ["C", "4e", 0.267, 0.6029, 0.5045], ["H", "4e", 0.1458, 0.1419, 0.209], ["H", "4e", 0.1499, 0.5798, 0.0242], ["H", "4e", 0.1651, 0.5846, 0.602], ["H", "4e", 0.2151, 0.5469, 0.4343], ["H", "4e", 0.3475, 0.2156, 0.7696], ["H", "4e", 0.5284, 0.6071, 0.5189], ["O", "4e", 0.4193, 0.7164, 0.1166], ["N", "4e", 0.089, 0.6403, 0.9743], ["N", "4e", 0.1891, 0.2149, 0.6907], ["S", "4e", 0.2786, 0.0313, 0.6788]], "relaxed_in": "r²SCAN+rVV10", "starting_structure": "a measured one from the Crystallography Open Database"}, "values": {"gap_slope_with_pressure_meV_per_GPa": -88.4, "gap_slope_with_log_volume_eV": 1.29, "least_direct_gap_slope_with_log_volume_eV": 0.74, "hydrostatic_bulk_modulus_GPa": 14.6}, "ground_state": {"method": "r²SCAN+rVV10", "program": "dft", "energy_above_hull_meV_per_atom": 137, "band_gap_eV": 2.96, "magnetic_order": "none"}, "notes_on_the_results": {"notes": ["With 2% less and more volume (steps of 0.02 in ln V), and the shape and atoms relaxed, the pressure changes by +0.31 and −0.27 GPa, which is a bulk modulus of 14.6 GPa. Each 1% of volume changes a by 0.52%, b by 0.25% and c by 0.22%, and the angles too.", "The r²SCAN+rVV10 gap changes by −27 meV when squeezed and by +25 meV when stretched, so dE/d ln V is 1.29 eV and dE/dP is −88.4 meV per GPa.", "The least direct gap changes by −16 meV when squeezed and by +14 meV when stretched, so its dE/d ln V is 0.74 eV and its dE/dP is −50.7 meV per GPa.", "A slope of under 1 eV in the volume is within the method's error, so even its sign is unsure.", "The remaining notes are on the crystal's structure and ground state.", "Its volume ends 6% smaller than in the measured structure from which it began. The calculation leaves out thermal and zero-point expansion.", "Another structure of this formula, a measured one (COD 1511815) in space group P2_1/c too, made of separate C₅H₆ON₂S molecules whose atoms are bonded differently, lies 11 meV per atom below the crystal."]}, "run_times": {"this_property": ["r²SCAN+rVV10 relaxation in a fixed cell, 9 runs (60 atoms, 72 k-points): from 30 s (2 steps) to 97 s (9 steps) on 16 vCPUs (Intel Xeon), summing to 8.9 min.", "r²SCAN+rVV10 single point with band energies, 3 runs (60 atoms, bands at 29 k-points): from 9 s (16 k-points) to 21 s (20 k-points) on 16 vCPUs, summing to 49 s.", "Together these used 2.6 vCPU-hours."]}}